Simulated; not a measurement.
{"material": "amorphous Si₄₅Al₂₃Zn₂₁Ba₁₁ oxide", "family": "silicate glasses and oxynitrides", "design": {"base": "Si", "second": "Al", "second_percent": 23, "third": "Zn", "third_percent": 21, "fourth": "Ba", "fourth_percent": 11, "nitrogen": 0}, "nominal_atomic_percent": {"Al": 8.97, "Ba": 4.29, "O": 61.01, "Si": 17.54, "Zn": 8.19}, "method": "One cell of this glass, which learned potentials quenched from the melt and DFT then relaxed. One cell's values scatter about the glass's. Springs kept the hot anions from pairing. So fast a quench leaves more disorder than a real glass has, and the composition may really crystallise or unmix. VASP then calculated the cells in r²SCAN+rVV10 at one k-point, without spin. A cell counts as relaxed if no force is over 0.15 eV/Å. A learned potential proposes how the ions follow a strain or a field, and directions in which it slides are pinned. That can leave one cell's modulus a fifth too high. The moduli are Voigt's averages, an upper bound. Neighbours are counted within 1.32 times the cation's usual distance to its three nearest anions, and their means are over the cations. The mean bond length averages each kind of bond's median. The formation energy is from the elements' crystals and molecules, whose runs had their own cutoff and k-meshes, with no correction. The electrons' responses are plain r²SCAN's. The spectrum is of independent electrons on a finer mesh, with the empty bands raised by HSE06's shift. Tauc's line is fitted where α is 30,000 to 200,000 per cm, and no gap is given where it ends well below the cells' lowest transitions. The index is at 633 nm, from ε∞ in a finite field, with that spectrum's dispersion.", "check_against_measurements": {"summary": "Against measurements on dense films and bulk glasses of oxides and oxynitrides, this method's mean error, and its root-mean-square error in a change, were: density 1% low and 5% (45 cases); Young's modulus 18% low and 21% (29 cases); index 1% high and 3% (34 cases); dielectric constant κ 3% low and 37% (76 cases); Tauc gap 13% low and 23% (31 cases, and 1 with no value). Over amorphous materials of all sorts, they were 1% high and 2% for 50 bond lengths, and 1% high and 13% for 53 coordination numbers. No formation energy or thermal conductivity was compared.", "properties": {"density": {"bar": "met", "least_change_taken_as_resolved": "12%"}, "Young's modulus": {"bar": "missed, with an error in a change of 21% (23% among films), against a bar of 11% and 64% for predicting no change", "least_change_taken_as_resolved": "26%"}, "refractive index": {"bar": "missed, with an error in a change of 4.1% among films, against a bar of 3.5% and 19% for predicting no change", "least_change_taken_as_resolved": "7%"}, "dielectric constant κ": {"bar": "missed, with an error in a change of 37% (45% among films), against a bar of 15% and 90% for predicting no change", "least_change_taken_as_resolved": "57%"}, "Tauc gap": {"bar": "missed, with an error in a change of 23%, against a bar of 9% and 39% for predicting no change", "least_change_taken_as_resolved": "26%"}, "mean bond length": {"bar": "missed, with an error in a change of 2.7% among films, against a bar of 2% and 22% for predicting no change", "least_change_taken_as_resolved": "4%"}, "mean coordination number": {"bar": "missed, with an error in a change of 13% (15% among films), against a bar of 10% and 69% for predicting no change", "least_change_taken_as_resolved": "17%"}}}, "atoms_in_the_cell": {"Al": 8, "Ba": 4, "O": 60, "Si": 18, "Zn": 8}, "density_g_per_cm3": 3.377, "youngs_modulus_gpa": 67.658, "mean_coordination": 4.526, "mean_bond_length_angstrom": 1.977, "formation_energy_ev_per_atom": -2.862, "bulk_modulus_gpa": 61.895, "shear_modulus_gpa": 25.671, "failures": [], "structure_from_the_learned_potential": {"cubic_cell_side_angstrom": 11.098, "positions_angstrom": {"Al": [[11.018, 10.776, 4.152], [7.653, 8.817, 3.838], [0.769, 4.173, 7.511], [8.569, 0.284, 8.336], [6.386, 4.524, 3.436], [0.509, 4.617, 3.379], [3.857, 0.192, 9.495], [3.559, 8.804, 5.953]], "Ba": [[8.787, 2.896, 5.54], [10.008, 4.97, 10.656], [6.33, 2.894, 11.063], [0.709, 9.373, 9.541]], "O": [[3.235, 7.313, 5.067], [6.04, 7.701, 9.07], [0.696, 3.32, 5.977], [2.146, 7.555, 2.562], [0.091, 8.05, 1.081], [6.758, 5.557, 10.383], [8.929, 2.662, 10.95], [4.846, 8.789, 7.071], [9.876, 0.641, 9.406], [0.883, 0.806, 5.06], [0.363, 1.916, 11.063], [3.944, 5.089, 9.235], [6.224, 5.364, 7.845], [10.375, 9.854, 5.536], [7.805, 9.581, 5.348], [0.998, 3.052, 8.802], [10.067, 5.061, 4.054], [3.848, 10.025, 4.697], [4.291, 9.572, 9.676], [3.01, 1.995, 5.309], [2.641, 2.997, 10.953], [5.94, 8.767, 3.587], [9.13, 6.588, 6.06], [8.848, 9.692, 7.85], [7.05, 1.048, 8.729], [8.473, 6.552, 8.649], [6.219, 2.104, 6.343], [10.252, 4.907, 7.77], [1.608, 6.205, 10.222], [2.556, 1.03, 1.959], [5.949, 0.33, 4.019], [9.682, 0.619, 3.466], [0.561, 7.612, 4.684], [4.503, 0.754, 11.015], [8.865, 0.671, 6.606], [0.587, 4.793, 1.647], [8.673, 7.383, 3.619], [1.858, 5.52, 7.656], [4.537, 10.367, 2.078], [5.564, 7.473, 0.826], [9.7, 0.198, 0.809], [6.484, 5.109, 1.794], [10.822, 7.566, 7.865], [2.35, 9.25, 0.657], [2.163, 0.704, 9.477], [1.918, 5.418, 4.087], [0.762, 9.89, 2.916], [3.28, 7.496, 8.683], [8.494, 9.608, 2.447], [7.531, 5.218, 4.555], [5.074, 1.867, 2.109], [4.517, 0.685, 7.945], [4.111, 4.266, 6.697], [2.129, 9.557, 6.694], [7.479, 0.878, 1.929], [8.285, 6.823, 0.798], [7.009, 2.831, 3.55], [4.807, 4.328, 4.087], [5.396, 3.018, 8.658], [1.042, 2.933, 3.483]], "Si": [[8.873, 0.07, 2.185], [6.392, 1.479, 2.978], [4.65, 8.393, 8.6], [4.878, 4.451, 8.074], [8.895, 6.073, 4.543], [1.451, 2.324, 4.948], [6.89, 6.345, 8.95], [8.947, 10.148, 6.284], [6.722, 6.378, 0.779], [1.644, 2.192, 9.993], [1.322, 8.864, 1.84], [9.918, 1.418, 10.821], [5.065, 10.094, 3.633], [9.713, 6.441, 7.554], [5.829, 1.629, 7.821], [4.01, 0.756, 1.457], [1.902, 7.038, 4.131], [2.618, 6.028, 8.976]], "Zn": [[2.673, 0.183, 5.958], [4.279, 8.822, 0.609], [3.707, 5.389, 5.202], [0.467, 8.498, 6.345], [1.716, 2.697, 1.553], [4.754, 2.86, 5.368], [1.507, 6.3, 0.982], [9.412, 7.938, 1.798]]}}, "structure_relaxed_by_dft": {"cubic_cell_side_angstrom": 11.063, "positions_angstrom": {"Al": [[10.991, 10.742, 4.18], [7.6, 8.769, 3.82], [0.777, 4.167, 7.459], [8.47, 0.233, 8.329], [6.389, 4.517, 3.43], [0.547, 4.577, 3.376], [3.803, 0.162, 9.46], [3.55, 8.814, 5.951]], "Ba": [[8.826, 2.816, 5.458], [9.987, 4.978, 10.649], [6.277, 2.891, 11.023], [0.554, 9.4, 9.563]], "O": [[3.235, 7.319, 5.067], [6.052, 7.665, 9.027], [0.709, 3.349, 5.914], [2.143, 7.546, 2.552], [0.085, 8.044, 1.066], [6.743, 5.519, 10.348], [8.86, 2.675, 10.939], [4.877, 8.8, 7.03], [9.762, 0.623, 9.407], [0.872, 0.797, 5.115], [0.332, 1.967, 10.981], [3.946, 5.072, 9.218], [6.219, 5.302, 7.818], [10.335, 9.802, 5.544], [7.763, 9.502, 5.343], [1.007, 2.978, 8.678], [10.053, 5.051, 3.985], [3.817, 10.031, 4.701], [4.32, 9.54, 9.641], [3.022, 1.99, 5.299], [2.641, 3.003, 10.838], [5.886, 8.717, 3.566], [9.151, 6.578, 6.028], [8.802, 9.612, 7.855], [6.917, 0.942, 8.696], [8.46, 6.514, 8.612], [6.171, 2.05, 6.293], [10.235, 4.885, 7.751], [1.632, 6.209, 10.201], [2.493, 1.054, 1.883], [5.946, 0.309, 3.993], [9.626, 0.615, 3.51], [0.567, 7.605, 4.69], [4.475, 0.748, 10.96], [8.792, 0.631, 6.611], [0.685, 4.734, 1.632], [8.626, 7.344, 3.587], [1.861, 5.512, 7.63], [4.486, 10.337, 2.072], [5.519, 7.428, 0.814], [9.71, 0.226, 0.851], [6.507, 5.097, 1.793], [10.808, 7.55, 7.866], [2.342, 9.241, 0.64], [2.113, 0.661, 9.452], [1.939, 5.414, 4.069], [0.75, 9.873, 2.918], [3.314, 7.467, 8.612], [8.445, 9.583, 2.446], [7.532, 5.174, 4.569], [5.026, 1.856, 2.106], [4.38, 0.667, 7.85], [4.087, 4.254, 6.668], [2.154, 9.563, 6.752], [7.452, 0.886, 1.902], [8.259, 6.843, 0.755], [6.973, 2.818, 3.537], [4.793, 4.358, 4.05], [5.332, 2.958, 8.611], [1.055, 2.89, 3.463]], "Si": [[8.842, 0.078, 2.201], [6.358, 1.468, 2.955], [4.673, 8.371, 8.551], [4.854, 4.416, 8.049], [8.887, 6.047, 4.522], [1.46, 2.293, 4.933], [6.883, 6.299, 8.912], [8.901, 10.071, 6.283], [6.705, 6.361, 0.766], [1.625, 2.177, 9.918], [1.314, 8.859, 1.828], [9.856, 1.435, 10.802], [5.023, 10.056, 3.626], [9.709, 6.42, 7.53], [5.745, 1.578, 7.759], [3.96, 0.753, 1.436], [1.907, 7.034, 4.126], [2.628, 6.023, 8.945]], "Zn": [[2.786, 0.263, 6.173], [4.269, 8.797, 0.581], [3.717, 5.408, 5.203], [0.52, 8.488, 6.362], [1.714, 2.769, 1.5], [4.747, 2.875, 5.31], [1.614, 6.261, 0.997], [9.387, 7.927, 1.791]]}}, "run_times": ["melt and quench on the learned potential PET-MAD-S 1.6 (with VASP's single points, to correct its pressure), 6 runs (97 to 103 atoms): 3,583 to 6,607 s each on 4 vCPUs (AMD EPYC, Intel Xeon).", "r²SCAN+rVV10 relaxation in VASP, 6 runs (97 to 103 atoms): 527 to 1,697 s each on 16 vCPUs (AMD EPYC, Intel Xeon).", "r²SCAN response to a field in VASP, 4 runs (97 to 103 atoms): 753 to 1,812 s each on 16 vCPUs (AMD EPYC, Intel Xeon).", "r²SCAN+rVV10 force constants in VASP, 4 runs (97 to 103 atoms): 1,330 to 2,499 s each on 16 vCPUs (AMD EPYC).", "r²SCAN+rVV10 elastic constants in VASP, 6 runs (97 to 103 atoms): 1,496 to 2,224 s each on 16 vCPUs (AMD EPYC, Intel Xeon).", "HSE06 levels in VASP, 4 runs (97 to 103 atoms): 154 to 306 s each on 16 vCPUs (AMD EPYC, Intel Xeon).", "r²SCAN optical spectrum in VASP, 4 runs (97 to 103 atoms): 611 to 901 s each on 16 vCPUs (AMD EPYC, Intel Xeon).", "r²SCAN response to a field in VASP (again, by damped steps, as the Born charges had missed their sum rule) (100 atoms): 1,555 s on 16 vCPUs (Intel Xeon)."]}